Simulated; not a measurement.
{"series": "A molecule breaks one of a surface atom's bonds (the etchant: HF; the surface: amorphous Si₃N₄ with 4.3 F and 4.3 NH per nm²; the site: 1; the bond: to *N (a back bond); the atom's end groups: F; the atom's bonds to the solid: 3)", "what_changes": "the proton's relay", "about": "These values are gathered from the members' own records, and the series may have further members that aren't given here. A pair of members is compared in the methods that have both. The methods disagree on it if two put it in opposite orders, each by more than any stated margin, and it's otherwise too close to tell if one is within that margin. Signs are counted likewise. A percentage is null where the mean size is within the margin. Agreement between methods doesn't show that they're right.", "quantities": [{"quantity": "the barrier from the lowest earlier minimum on the surface to the saddle, in eV"}, {"quantity": "the largest rise on the whole way from the reactants to the products, any desorption included, in eV"}, {"quantity": "the saddle's energy from the gas, in eV", "methods_and_checks": ["Plane-wave PAW DFT on slabs in VASP 6.6.1, with no zero-point terms. A learned potential proposed the structures, r²SCAN+rVV10 converged them, and any other method is a single point on those. Where 17 saddles from the same search were set against experiments, mostly for small molecules on silicon and metals, r²SCAN+rVV10's energy from the gas was off by 0.38 eV on average (70% of their mean size), and too low in 16. Against seven measured activation energies of eliminations from silanes, halodisilanes and germanes in the gas, r²SCAN+rVV10 with zero-point terms was off by 0.18 eV on average (8%), and missed our mark on the changes between like reactions (0.28 eV off, or about 100% of their mean size). On those molecules ωB97M-V (7%) and CCSD(T) (5%) met our marks. The highest step of one atom's removal didn't predict the measured activation energies of eight whole etches of Si and SiO₂, and missed our mark. Three of those, all by halogens or their atoms, had a stage for which no path to a stable product was found, and the other five were off by 0.8 eV on average (about 80%). These checks, and any counts of repeated searches, are from calculations in our DFT code, another code. The quickest 26 of 28 steps that were searched afresh in both codes had the same sort of outcome, though in one a search found only a part of the path. Their r²SCAN+rVV10 barriers and other energies differed by a mean 0.018 eV (under 2%), and by at most 0.05 eV but for two reaction energies (0.13 and 0.28 eV), whose searches probably found different products. The other 2 weren't compared. RPBE has no dispersion term, so can put a state that dispersion binds, as it does a large adsorbed molecule, far too high. The methods' agreement is therefore also counted without it."], "members": [{"member": "HF", "note": "Its own record lists a doubt.", "r²SCAN+rVV10": 0.15, "HSE06-D3(BJ)": 0.47, "rev-vdW-DF2": 0.24, "RPBE": 1.17}, {"member": "H₂O", "note": "Its own record lists a doubt. A proton is held on the way by the surface's own N, so the surface helps this path as a base or a relay would. The relay gives its proton to a neighbouring NH, which delivers it after the bond has parted. ", "r²SCAN+rVV10": -0.38, "HSE06-D3(BJ)": -0.16, "rev-vdW-DF2": -0.25, "RPBE": 0.54}, {"member": "NH₃", "note": "Only a later part of the step has a saddle."}, {"member": "none", "note": "Its own record lists a doubt.", "r²SCAN+rVV10": 0.47, "HSE06-D3(BJ)": 0.66, "rev-vdW-DF2": 0.5, "RPBE": 0.99}], "agreement": {"margin": 0.03, "all methods but RPBE": {"on_each_member's_sign": {"agree": 3, "disagree": 0}, "on_each_pair's_order": {"agree": 3, "disagree": 0}}, "all methods": {"on_each_member's_sign": {"agree": 2, "disagree": 1}, "on_each_pair's_order": {"agree": 2, "disagree": 1}}, "HSE06-D3(BJ) against r²SCAN+rVV10": {"on_each_member's_sign": {"agree": 3, "disagree": 0}, "on_each_pair's_order": {"agree": 3, "disagree": 0}, "mean_difference": 0.243, "mean_absolute_difference_as_percent_of_the_mean_size": 73.0, "mean_absolute_difference_in_changes_between_members_as_percent_of_their_mean_size": 15.3}, "rev-vdW-DF2 against r²SCAN+rVV10": {"on_each_member's_sign": {"agree": 3, "disagree": 0}, "on_each_pair's_order": {"agree": 3, "disagree": 0}, "mean_difference": 0.0833, "mean_absolute_difference_as_percent_of_the_mean_size": 25.0, "mean_absolute_difference_in_changes_between_members_as_percent_of_their_mean_size": 11.8}, "RPBE against r²SCAN+rVV10": {"on_each_member's_sign": {"agree": 2, "disagree": 1}, "on_each_pair's_order": {"agree": 2, "disagree": 1}, "mean_difference": 0.82, "mean_absolute_difference_as_percent_of_the_mean_size": 246.0, "mean_absolute_difference_in_changes_between_members_as_percent_of_their_mean_size": 58.8}}}, {"quantity": "the adsorption energy, in eV"}, {"quantity": "the reaction energy, in eV", "methods_and_checks": ["Plane-wave PAW DFT on slabs in VASP 6.6.1, with no zero-point terms. A learned potential proposed the structures, r²SCAN+rVV10 converged them, and any other method is a single point on those. Where 17 saddles from the same search were set against experiments, mostly for small molecules on silicon and metals, r²SCAN+rVV10's energy from the gas was off by 0.38 eV on average (70% of their mean size), and too low in 16. Against seven measured activation energies of eliminations from silanes, halodisilanes and germanes in the gas, r²SCAN+rVV10 with zero-point terms was off by 0.18 eV on average (8%), and missed our mark on the changes between like reactions (0.28 eV off, or about 100% of their mean size). On those molecules ωB97M-V (7%) and CCSD(T) (5%) met our marks. The highest step of one atom's removal didn't predict the measured activation energies of eight whole etches of Si and SiO₂, and missed our mark. Three of those, all by halogens or their atoms, had a stage for which no path to a stable product was found, and the other five were off by 0.8 eV on average (about 80%). These checks, and any counts of repeated searches, are from calculations in our DFT code, another code. The quickest 26 of 28 steps that were searched afresh in both codes had the same sort of outcome, though in one a search found only a part of the path. Their r²SCAN+rVV10 barriers and other energies differed by a mean 0.018 eV (under 2%), and by at most 0.05 eV but for two reaction energies (0.13 and 0.28 eV), whose searches probably found different products. The other 2 weren't compared. RPBE has no dispersion term, so can put a state that dispersion binds, as it does a large adsorbed molecule, far too high. The methods' agreement is therefore also counted without it. A relay comes back unchanged, so it can't change this energy. Any differences here only show which forms of the surface and the product each case's search found."], "members": [{"member": "HF", "note": "Its own record lists a doubt.", "r²SCAN+rVV10": -2.05, "HSE06-D3(BJ)": -1.91, "rev-vdW-DF2": -1.81, "RPBE": -1.57}, {"member": "H₂O", "note": "Its own record lists a doubt.", "r²SCAN+rVV10": -2.05, "HSE06-D3(BJ)": -1.9, "rev-vdW-DF2": -1.81, "RPBE": -1.57}, {"member": "NH₃", "note": "Its own record lists a doubt.", "r²SCAN+rVV10": -2.05, "HSE06-D3(BJ)": -1.9, "rev-vdW-DF2": -1.81, "RPBE": -1.57}, {"member": "none", "note": "Its own record lists a doubt.", "r²SCAN+rVV10": -2.05, "HSE06-D3(BJ)": -1.91, "rev-vdW-DF2": -1.81, "RPBE": -1.56}], "agreement": {"margin": 0.03, "all methods but RPBE": {"on_each_member's_sign": {"agree": 4, "disagree": 0}, "on_each_pair's_order": {"agree": 0, "disagree": 0, "too_close_to_tell": 6}}, "all methods": {"on_each_member's_sign": {"agree": 4, "disagree": 0}, "on_each_pair's_order": {"agree": 0, "disagree": 0, "too_close_to_tell": 6}}, "HSE06-D3(BJ) against r²SCAN+rVV10": {"on_each_member's_sign": {"agree": 4, "disagree": 0}, "on_each_pair's_order": {"agree": 0, "disagree": 0, "too_close_to_tell": 6}, "mean_difference": 0.145, "mean_absolute_difference_as_percent_of_the_mean_size": 7.1, "mean_absolute_difference_in_changes_between_members_as_percent_of_their_mean_size": null}, "rev-vdW-DF2 against r²SCAN+rVV10": {"on_each_member's_sign": {"agree": 4, "disagree": 0}, "on_each_pair's_order": {"agree": 0, "disagree": 0, "too_close_to_tell": 6}, "mean_difference": 0.24, "mean_absolute_difference_as_percent_of_the_mean_size": 11.7, "mean_absolute_difference_in_changes_between_members_as_percent_of_their_mean_size": null}, "RPBE against r²SCAN+rVV10": {"on_each_member's_sign": {"agree": 4, "disagree": 0}, "on_each_pair's_order": {"agree": 0, "disagree": 0, "too_close_to_tell": 6}, "mean_difference": 0.482, "mean_absolute_difference_as_percent_of_the_mean_size": 23.5, "mean_absolute_difference_in_changes_between_members_as_percent_of_their_mean_size": null}}}]}